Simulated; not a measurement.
{"formula": "MgPdCuAu", "space_group": "F-43m", "property": "plasma frequency and Fermi velocity", "method": {"name": "r²SCAN", "program": "The DFT code and BoltzTraP2 26.3.1", "known_error": "In our tests on 28 metals, its plasma frequencies missed the measured ones by 13% in the median and were mostly too high, most of all in the magnets Fe and FeSn, at 1.7 and 2.6 times the measured."}, "notes": ["BoltzTraP2 interpolated the bands from 120 irreducible k-points. The sums over the Fermi surface are at 300 K, without spin–orbit coupling. The plasma frequency is Drude's, unscreened. All electrons are taken to have one mean free path λ, which isn't calculated. Correlations that make electrons heavier are left out."], "structure": {"cell": {"a": 6.213}, "sites": [["Mg", "4a", 0, 0, 0], ["Pd", "4c", 0.25, 0.25, 0.25], ["Cu", "4b", 0.5, 0.5, 0.5], ["Au", "4d", 0.75, 0.75, 0.75]], "relaxed_in": "r²SCAN", "starting_structure": "a calculated one from the Alexandria database"}, "values": {"plasma_frequency_eV": 7.88, "rms_fermi_velocity_1e5_m_per_s": 10.5, "resistivity_times_mean_free_path_1e-16_ohm_m2": 8.39}, "ground_state": {"method": "r²SCAN", "program": "dft", "energy_above_hull_meV_per_atom": 44, "magnetic_order": "none"}, "notes_on_the_results": {"notes": ["On their own k-mesh, these sums have 0.32 states per eV and atom at the Fermi level."]}, "run_times": {"this_property": ["r²SCAN single point with band energies, 3 runs (4 atoms, 9×9×9 k-mesh): from 9 s (bands at 56 k-points) to 16 s (bands at 320 k-points) on 4 vCPUs, summing to 38 s.", "BoltzTraP2, band interpolation and Boltzmann transport, 2 runs (4 atoms, 3 bands): 7 s (56 irreducible k-points) and 7 s (120 irreducible k-points) on 4 vCPUs (AMD EPYC).", "Together these used 3.5 vCPU-minutes."]}}